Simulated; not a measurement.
{"formula": "SrCa2ScSe4", "space_group": "P2/m", "property": "plasma frequency and Fermi velocity", "method": {"name": "r²SCAN+rVV10", "program": "The DFT code and BoltzTraP2 26.3.1", "known_error": "In our tests on 28 metals, its plasma frequencies missed the measured ones by 13% in the median and were mostly too high, most of all in the magnets Fe and FeSn, at 1.7 and 2.6 times the measured."}, "notes": ["BoltzTraP2 interpolated the bands from 732 irreducible k-points. The sums over the Fermi surface are at 300 K, without spin–orbit coupling. The plasma frequency is Drude's, unscreened. All electrons are taken to have one mean free path λ, which isn't calculated. Correlations that make electrons heavier are left out."], "values": {"plasma_frequency_eV": 2.85, "rms_fermi_velocity_1e5_m_per_s": 4.74, "resistivity_times_mean_free_path_1e-16_ohm_m2": 29.7, "lowest_plasma_frequency_eV": 2.65, "highest_plasma_frequency_eV": 3.16, "resistivity_times_mean_free_path_along_best_axis_1e-16_ohm_m2": 24.5, "resistivity_times_mean_free_path_along_worst_axis_1e-16_ohm_m2": 34.6}, "structure": {"cell": {"a": 7.169, "b": 4.124, "c": 7.21, "beta": 109.24}, "sites": [["Sr", "1a", 0, 0, 0], ["Ca", "1e", 0.5, 0.5, 0], ["Ca", "1g", 0.5, 0, 0.5], ["Sc", "1f", 0, 0.5, 0.5], ["Se", "2m", 0.2407, 0, 0.7317], ["Se", "2n", 0.2511, 0.5, 0.2678]], "relaxed_in": "r²SCAN+rVV10", "starting_structure": "a calculated one from the Alexandria database"}, "ground_state": {"method": "r²SCAN+rVV10", "program": "dft", "energy_above_hull_meV_per_atom": 83, "magnetic_order": "none"}, "notes_on_the_results": {"notes": ["The plasma frequency is 3.16 eV along b, 2.73 at 10° from c and 2.65 at 10° from the normal to the bc plane, with a root mean square of 2.85. On their own k-mesh, these sums have 0.35 states per eV and atom at the Fermi level.", "The resistivity times λ is 24.5 × 10⁻¹⁶ Ω m² along b, 31.9 at 10° from [101] and 34.6 at 11° from [10−1], with a harmonic mean of 29.7."]}, "run_times": {"this_property": ["r²SCAN+rVV10 single point with band energies, 5 runs (8 atoms, 240 k-points): from 9 s (bands at 288 k-points) to 15 s (bands at 732 k-points) on 16 vCPUs (AMD EPYC), summing to 61 s.", "BoltzTraP2, band interpolation and Boltzmann transport, 3 runs (8 atoms, 3 bands): from 2 s (113 irreducible k-points) to 5 s (732 irreducible k-points) on 4 vCPUs (AMD EPYC), summing to 9 s.", "Together these used 17 vCPU-minutes."]}}